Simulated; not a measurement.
{"formula": "EuOs4Sb12", "space_group": "Im-3", "property": "sound speeds, the Debye temperature, and rough estimates of the thermal conductivity", "method": {"name": "Christoffel's equation for sound, starting from the crystal as relaxed in r²SCAN+D3", "program": "dft", "run_in": "r²SCAN+D3", "by_quantity": ["Debye temperature, longitudinal speed of sound, transverse speed of sound: r²SCAN+D3, from the elastic constants"], "in_general": "The elastic constants, from strained cells in the ground state's own method, give the speeds and the Debye temperature. Cahill's model gives the conductivity of a glass, and Slack's formula a rough one for the crystal, with no scattering calculated and the anharmonicity guessed from Poisson's ratio. In our test on 51 measured crystals, with r²SCAN's elastic constants, Slack's was typically off by a factor of 2.6, either way. The ground state's own program gives the stresses. Our own scripts fit the elastic constants to them, and apply the published formulas."}, "values": {"longitudinal_sound_speed_of_a_polycrystal_in_km/s": 4.38, "shear_sound_speed_of_a_polycrystal_in_km/s": 2.41, "Debye_mean_of_the_sound_speeds_in_km/s": 2.67, "highest_sound_speed_in_any_direction_in_km/s": 4.75, "lowest_sound_speed_in_any_direction_in_km/s": 2.14, "acoustic_impedance_of_a_polycrystal_in_MRayl": 42.6, "Debye_temperature_from_the_elastic_constants_in_K": 276, "least_lattice_thermal_conductivity_at_300_K_by_Cahill's_model_in_W/(m_K)": 0.58, "lattice_thermal_conductivity_at_300_K_by_Slack's_formula_in_W/(m_K)": null}, "structure": {"cell": {"a": 9.324}, "sites": [["Eu", "2a", 0, 0, 0], ["Os", "8c", 0.25, 0.25, 0.25], ["Sb", "24g", 0, 0.1566, 0.3411]], "relaxed_in": "r²SCAN+D3", "starting_structure": "a calculated one from the Materials Project"}, "notes_on_the_results": {"notes": ["Sound, from the elastic constants by the DFT code's r²SCAN+D3: in a polycrystal 4.38 km/s lengthwise and 2.41 in shear, from a bulk modulus of 111 GPa, a shear modulus of 56.6 GPa and a density of 9.73 g/cm³. Its acoustic impedance is 42.6 MRayl.", "The three waves' speeds in km/s are 4.75, 2.14 and 2.14 along a. Over all directions they range from 2.14 to 4.75.", "Debye temperature: 276 K, from a mean speed of 2.67 km/s, which is over the single crystal's directions and weights the slowest waves most.", "Cahill's model gives 0.58 W/(m K) at 300 K for the conductivity that its lattice would have as a glass, which is roughly the least that it could have.", "In r²SCAN+D3 it is a metal, whose electrons carry and scatter heat, so Slack's estimate is left out."]}, "run_times": {"this_calculation": ["r²SCAN+D3 relaxation in a fixed cell for the elastic constants, 3 runs (17 atoms, 9×9×9 k-mesh, spin-polarised): from 2.3 min (3 steps) to 17 min (6 steps) on 16 vCPUs (AMD EPYC), summing to 33 min."]}}